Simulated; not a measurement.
{"formula": "Sr3CaO4", "space_group": "Cmmm", "property": "point defect", "of": {"defect": "Li on Sr's site", "site": ["Sr", "2a", 0, 0, 0]}, "method": {"name": "HSE06 supercell at one k-point, with the atoms held where r²SCAN left them after a search in PBEsol, and corrected for its size", "program": "VASP 6.6.1, with our DFT code for the band gap and the permittivities, and pydefect 0.10.1 for the correction", "known_error": "Only two deep acceptors' levels were checked, which were 0.06 and 0.13 eV deeper than measured; it binds localised holes less deeply than our study in r²SCAN, by up to 2 eV in the widest gaps."}, "notes": ["This Li has no valence electron left to give once the defect's charge is −1, so at +1 the further holes are on the host's atoms. Only the nearest neighbours are listed, so longer bonds may be left out.", "The remaining notes are on the crystal's structure and ground state.", "The gap in r²SCAN is typically 20 to 30% too narrow, by our tests."], "caution": "Some of these results are doubtful; see the notes after them.", "values": {"host_band_gap_eV": 4.81, "stable_charges": null, "transition_levels": [{"charges": "+1/-1", "above_valence_band_eV": null, "below_conduction_band_eV": null}]}, "structure": {"cell": {"a": 7.181, "b": 10.146, "c": 3.587}, "sites": [["Sr", "2a", 0, 0, 0], ["Sr", "4f", 0.25, 0.25, 0.5], ["Ca", "2b", 0.5, 0, 0], ["O", "4h", 0.2589, 0, 0.5], ["O", "4i", 0, 0.2551, 0]], "relaxed_in": "r²SCAN", "starting_structure": "a calculated one from the Alexandria database"}, "ground_state": {"method": "r²SCAN", "program": "our DFT code", "energy_above_hull_meV_per_atom": 27, "magnetic_order": "none"}, "notes_on_the_results": {"notes": ["Charges from +3 to −1 were calculated, in a supercell of 48 atoms whose images lie 9.5 Å apart. There, at one mean-value k-point, away from Γ, VASP relaxed 18 defect structures with PBEsol, and then, with r²SCAN, the best at each charge that the defect held. A relaxation stops, often at its first step in the second functional, once it is predicted to gain under 4 meV more in the first or 8 meV in the second, and that gain is counted. One that runs out of steps may have up to 50 meV left. The size correction (after Kumagai and Oba) uses a static permittivity of 17.9 to 18.6 by axis. Of two sites it is on the one that is lowest at a charge of −1, by 0.22 eV in PBEsol. Its other charges were started only there, and on another site its levels may differ.", "VASP then ran HSE06 on three of the defect's structures and on the perfect cell, with the atoms held. Those are the states that were stable in r²SCAN or might become so, and the hybrid hasn't tested any other charge. The valence-band top is the perfect cell's highest level, moved by r²SCAN's step from its k-point to the true top, and the gap of 4.8 eV is HSE06's by our DFT code.", "As the Fermi level rises through the gap, the defect's charge seems to go from +1 to −1. (+1/−1) isn't settled: at a charge of 0, the study in r²SCAN, with self-interaction taken out, traps its hole, and the hybrid binds it less than that study does, and by under 0.6 eV if at all, on a structure from that study. Whatever that state's energy, the charges +1 and −1 cross 0.48 eV above the valence-band top and 4.33 eV below the conduction-band bottom, so the acceptor level is at least that deep. The charge of +1 may not be stable at all, since the state at a charge of 0 may lie lower.", "Counting from the valence-band top, the study from r²SCAN's energies, in the same gap, has (0/−1) at 0.83 eV. That study's energy at a charge of 0 isn't plain r²SCAN's, whose self-interaction tends to spread a carrier. The trapped hole's energy is taken from its orbital, as calculated in the same structure without that carrier.", "At a charge of −1, it has 3 O at 2.06 to 2.72 Å, where Sr had 6 O at 2.58 Å (of which 3 O are now 2.80 to 3.27 Å away), and lies 0.7 Å off the site. At a charge of +1, it has 5 O at 2.05 to 2.74 Å, where Sr had 6 O at 2.58 Å (of which 1 O is now 2.82 Å away), and lies 0.4 Å off the site, and 2 O atoms have moved 1.0 to 1.1 Å towards the defect's site, and two O have formed a bond of 1.54 Å.", "With self-interaction taken out, the study in r²SCAN traps a hole 0.83 eV from the valence-band top, at a charge of 0. Methods can differ by half an eV or more on such a carrier, even on one structure.", "These further numbers aren't settled. A state at a charge of 0 isn't counted, since a carrier is bound less than in r²SCAN with its self-interaction taken out. If it is counted, then by HSE06's own states, at +1, 0 and −1, the metastable (0/−1) lies 0.38 eV above the valence-band top.", "No starting structure put a second hole into the first one's distortion, so a state with two may lie lower than any here, which would deepen its level or add one.", "HSE06 often makes so wide a gap too narrow, by a few tenths of an eV or, in the widest, by over 2 eV, so levels may lie further from one edge or both than is given, and one just inside the true gap may be missed."]}, "run_times": {"this_property": ["Our DFT code, r²SCAN single point (8 atoms, 80 k-points): 5 s on 4 vCPUs (AMD EPYC).", "Our DFT code, HSE06 single point with band energies, 2 runs (8 atoms, 54 k-points, bands at 1 k-point): 17 to 18 s each on 16 vCPUs (AMD EPYC).", "Our DFT code, r²SCAN single point with band energies (8 atoms, 128 k-points, bands at 4 k-points): 6 s on 4 vCPUs (AMD EPYC).", "Our DFT code, r²SCAN DFPT Γ-point phonons, permittivity and Born charges with their ground state (8 atoms, 80 k-points, further k-points of its own for the field's response): 9 s on 16 vCPUs (AMD EPYC).", "pydefect, finite-size charge corrections, 29 runs: 2 to 4 s each on 4 vCPUs, summing to 79 s.", "Its runs, timed or not, include those on the perfect crystal, and the semilocal search for the defect's structures."]}}